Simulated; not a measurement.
{"formula": "Ag2SnGeS4", "space_group": "Pmn2_1", "property": "elastic stiffness", "method": {"name": "r²SCAN, from the stresses under strains of about 1% with the atoms relaxed, at 0 K", "program": "dft", "known_error": "In our tests of r²SCAN on semiconductors and insulators without moments, the bulk modulus was typically 6% from the measured one (167 crystals), and the shear modulus 4%, mostly too high (57)."}, "notes": ["The constants are the independent ones, in Voigt's notation, with x along a and y in the plane of a and b.", "The first three moduli are a polycrystal's, as Hill's means of Reuss's and Voigt's bounds, and they give the sound speeds and the Debye temperature. The hydrostatic bulk modulus is a single crystal's, in the limit of zero pressure. The minimum conductivity is Cahill's estimate of what vibrations alone would carry in the same solid fully disordered, at high temperature, and isn't the crystal's.", "An elastically stable crystal can still have unstable vibrations.", "The values leave out spin–orbit coupling.", "The remaining notes are on the crystal's structure and ground state.", "r²SCAN puts Cu's and Ag's filled d levels too high, so such a compound's gap is typically 0.6 to 1.1 eV too narrow, and can close."], "caution": "Some of these results are doubtful; see the notes after them.", "structure": {"cell": {"a": 9.177, "b": 6.549, "c": 6.229}, "sites": [["Ag", "4b", 0.2464, 0.2007, 0], ["Sn", "2a", 0, 0.7357, 0.0324], ["Ge", "2a", 0, 0.3385, 0.4964], ["S", "2a", 0, 0.347, 0.1324], ["S", "2a", 0, 0.663, 0.6123], ["S", "4b", 0.2037, 0.1863, 0.5945]], "relaxed_in": "r²SCAN", "starting_structure": "a calculated one from the Alexandria database"}, "values": {"bulk_modulus_GPa": 43.8, "shear_modulus_GPa": 14.2, "young_modulus_GPa": 38.4, "poisson_ratio": 0.35, "elastically_stable": true, "elastic_constants_GPa": {"C11": 119, "C12": 30.5, "C13": 31.4, "C22": 59.0, "C23": 21.7, "C33": 70.7, "C44": 5.0, "C55": 14.9, "C66": 10.5}, "density_g_per_cm3": 4.75, "hydrostatic_bulk_modulus_GPa": 41.4, "bulk_modulus_bounds_GPa": [41.4, 46.2], "shear_modulus_bounds_GPa": [11.3, 17.1], "universal_anisotropy_index": 2.7, "bulk_over_shear_modulus": 3.09, "young_moduli_along_x_y_z_GPa": [96.5, 48.2, 58.8], "linear_compressibilities_along_x_y_z_per_TPa": [2.9, 12.1, 9.15], "longitudinal_sound_speed_km_per_s": 3.63, "transverse_sound_speed_km_per_s": 1.73, "mean_sound_speed_km_per_s": 1.94, "debye_temperature_K": 202, "minimum_lattice_thermal_conductivity_W_per_m_K": 0.48}, "ground_state": {"method": "r²SCAN", "program": "dft", "energy_above_hull_meV_per_atom": 11, "magnetic_order": "none"}, "notes_on_the_results": {"notes": ["The crystal is so anisotropic that its polycrystal's shear modulus, and what follows from that, is only a rough guide."]}, "run_times": {"this_property": ["r²SCAN relaxation in a fixed cell for the elastic constants, 7 runs (16 atoms, 72 k-points): from 19 s (4 steps) to 43 s (6 steps) on 16 vCPUs (AMD EPYC), summing to 3.5 min."]}}